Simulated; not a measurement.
{"formula": "Sc4Pd2Ga", "space_group": "R-3m", "property": "Bader charges", "method": {"name": "r²SCAN, with Bader's analysis of the density", "program": "our DFT code", "known_error": "In our tests on over 100 crystals, our DFT code's and VASP's mean charges of an element differed by 0.01 e in the median, and by about 0.3 e at most, in perchlorates, where our DFT code's match a calculation with all the electrons."}, "notes": ["Sites are numbered by element in the order of the structure's list, and are given only where an element's atoms differ by 0.05 e or more.", "A Bader charge is not an oxidation state: in a salt it's usually smaller, and in an alloy it also counts how the atoms share the space.", "Our own script averages the atoms' charges, and gives any maximum of the density on a bond between two like atoms of a non-metal or metalloid to those atoms.", "Electrons between the atoms, as in an electride, count as an atom's unless the density has a maximum there."], "structure": {"cell": {"a": 4.641, "c": 22.398}, "sites": [["Sc", "6c", 0, 0, 0.129], ["Sc", "6c", 0, 0, 0.3823], ["Pd", "6c", 0, 0, 0.2546], ["Ga", "3a", 0, 0, 0]], "relaxed_in": "r²SCAN", "starting_structure": "a calculated one from the Alexandria database"}, "values": {"mean_charges_e": {"Sc": 1.47, "Pd": -2.35, "Ga": -1.17}, "charges_of_unlike_sites_e": {"Sc1": 1.43, "Sc2": 1.51}, "mean_basin_volumes_Å3": {"Sc": 12.8, "Pd": 32.7, "Ga": 22.8}}, "ground_state": {"method": "r²SCAN", "program": "our DFT code", "energy_above_hull_meV_per_atom": 102, "magnetic_order": "none"}, "run_times": {"this_property": ["Our DFT code, r²SCAN single point with Bader charges (7 atoms, 864 k-points): 37 s on 4 vCPUs (Intel Xeon)."]}}